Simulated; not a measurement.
{"formula": "BiTeI", "space_group": "P3m1", "property": "spin–orbit splittings at the band edges", "method": {"name": "r²SCAN with spin–orbit coupling", "program": "dft", "known_error": "In our tests on 11 semiconductors with no atom heavier than tellurium, r²SCAN's split-off energies were typically 5% under the measured ones (in Carrier and Wei, arXiv:cond-mat/0403409), while its gaps are usually too narrow, and its spin splittings have had only one test against measurement (Sakano et al., arXiv:1205.3005)."}, "notes": ["The bands, and so the gap, were made self-consistent with spin–orbit coupling, with no atom moved.", "Coordinates of k are in the reciprocal axes of the conventional cell.", "The remaining notes are on the crystal's structure and ground state.", "The ground state's two gaps alone don't show whether spin–orbit coupling has inverted the bands.", "Without spin–orbit coupling, the gap in r²SCAN+rVV10 of a compound of Pb, Bi or Po can be far wider than the real one, as it is in PbTe and Bi₂Te₃.", "With spin–orbit coupling a gap in r²SCAN+rVV10 is usually too narrow, unless the bands are inverted, so it needn't be nearer the real one than the gap without."], "caution": "Some of these results are doubtful; see the notes after them.", "structure": {"cell": {"a": 4.357, "c": 7.012}, "sites": [["Bi", "1a", 0, 0, 0], ["Te", "1b", "1/3", "2/3", 0.2426], ["I", "1c", "2/3", "1/3", 0.7005]], "relaxed_in": "r²SCAN+rVV10", "starting_structure": "a calculated one from the Materials Project"}, "values": {"r²SCAN_gap_without_the_coupling_eV": 1.49, "r²SCAN_gap_with_the_coupling_eV": 0.36, "valence_top_at": "near k = (0.03, 0.02, 0.5)", "conduction_bottom_at": "near k = (0.02, 0.02, 0.5)", "valence_spin_splitting_meV": 210, "conduction_spin_splitting_meV": 290, "conduction_spin_splitting_coefficient_α_eV_Å": 3.1}, "measured": ["Measured: optical gap 0.46 eV (light polarised E parallel to c, possibly direct transition).", "Measured: optical gap 0.39 eV (295 K, absorption).", "Measured: optical gap 0.45 eV (295 K, indirect edge, includes participating phonon energy, absorption edge)."], "ground_state": {"method": "r²SCAN+rVV10", "program": "dft", "energy_above_hull_meV_per_atom": 0, "magnetic_order": "none"}, "notes_on_the_results": {"notes": ["In so narrow a gap the coupling may have inverted the bands, which this calculation doesn't check.", "Without the coupling, the conduction edge at A has three levels within 515 meV. With it, the second pair of levels there lies 1.56 eV higher than the first, and the third 1.98 eV higher. The closest fit to one threefold level has a split-off energy of 1.72 eV. That doesn't count as a value, since levels so far apart may be unrelated, and fit by chance.", "Without the coupling, the valence edge isn't a threefold level that lies clear of the other bands, so it gets no split-off energy.", "Spins at the valence edge: the band's two branches lie 213 meV apart. The edge lies 0.076 Å⁻¹ from A, where time reversal makes them meet, and 149 meV higher than the band there. The mean of the two branches is higher at the edge too, and without the coupling the edge already lies 0.09 Å⁻¹ from A. So it has been moved by something besides the splitting, and no linear coefficient describes it. Close to A the band's branches part by 2αk, with α of 2.27 eV Å across [0 0 1] and next to nothing along it, which doesn't count as the edge's.", "Spins at the conduction edge: the band's two branches lie 291 meV apart. The edge lies 0.053 Å⁻¹ from A, where time reversal makes them meet, and 99 meV lower than the band there. Near A they part by 2αk, with a linear coefficient α of 3.15 eV Å across [0 0 1] and next to nothing along it. The spins circle round the point at right angles to k, in Rashba's pattern. Their component along any one axis makes up at most 50% of their squared length, with each direction of k weighted by its splitting squared. Rashba's pattern makes up 100% of the spins' squared length, with the same weights."]}, "run_times": {"this_property": ["r²SCAN single point, 2 runs (3 atoms): 4 s (108 k-points) and 10 s (450 k-points) on 4 vCPUs (Intel Xeon 6975P-C).", "r²SCAN single point with band energies, 6 runs (3 atoms, 108 k-points): from 4 s (bands at 3 k-points) to 10 s (bands at 19 k-points) on 4 vCPUs, summing to 40 s.", "r²SCAN+SOC single point with band energies (3 atoms, 108 k-points, with a search for the band edges over many further k-points): 7 s on 16 vCPUs (AMD EPYC).", "Together these used 5.5 vCPU-minutes."]}}